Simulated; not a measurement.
{"formula": "NdNbO4", "space_group": "C2/c", "property": "Seebeck coefficient against doping and temperature", "of": {"carriers": "holes"}, "method": {"name": "Boltzmann equation at a constant relaxation time, on r²SCAN's bands with spin–orbit coupling", "program": "VASP 6.6.1 and BoltzTraP2 26.3.1", "known_error": "In our only tests with gaps over 1 eV in r²SCAN, on three oxides and TiCoSb, whose gaps reach 2.2 eV, it fell short of all 14 measured coefficients, typically by a third."}, "notes": ["The bands are VASP's, with its own PAW files, since our DFT code can't give spin–orbit coupling with the PAW files that we made to hold 4f in the core. So their gap without the coupling can differ from the ground state's.", "BoltzTraP2 interpolated the bands from 295 k-points that symmetry leaves distinct, and misses further points near the edges by about 2 meV.", "Each mass is that of one parabolic band with as many holes and the same conductivity or Seebeck coefficient.", "The values without an axis are for grains of all orientations side by side. In so low a symmetry the axes are the conductivity's principal ones, which are found anew at each doping and temperature.", "While one sign of carrier conducts, the coefficient depends on how the relaxation time changes with energy, and not on its length. The second set of values has scattering in proportion to the density of states, which in doped crystals missed measurements by more, nearly always falling short, and sometimes had the wrong sign.", "Doping only moves the Fermi level in the static crystal's bands, which is crude at 10²¹ per cm³. Phonon drag and polarons are left out, and whether the crystal can be so doped or so heated isn't calculated.", "The remaining notes are on the crystal's structure and ground state.", "Nd is calculated as trivalent, with its 4f electrons held in the core, so their moment and levels are left out. Its PAW file is pslibrary's, regenerated with an added f projector that was set by agreement with VASP.", "The gap in r²SCAN is usually too narrow, but the 4f levels that are left out, above all Pr's and Tb's, can really lie inside a wide gap, and make the real one narrower still."], "caution": "Some of these results are doubtful; see the notes after them.", "values": {"net_doping_per_cm3": [1e+18, 1e+19, 1e+20, 1e+21], "seebeck_coefficient_microvolt_per_K": {"300 K": [654, 457, 268, 112], "600 K": [762, 564, 368, 183], "900 K": [820, 622, 424, 232]}, "seebeck_coefficient_with_scattering_by_density_of_states_microvolt_per_K": {"300 K": [560, 362, 175, 47], "600 K": [675, 477, 281, 105], "900 K": [742, 544, 347, 158]}, "seebeck_coefficient_by_axis_microvolt_per_K": {"best conducting": {"300 K": [650, 453, 264, 104], "600 K": [753, 555, 358, 172], "900 K": [811, 613, 415, 224]}, "second": {"300 K": [642, 444, 255, 107], "600 K": [756, 558, 362, 181], "900 K": [817, 619, 421, 230]}, "third": {"300 K": [715, 517, 326, 148], "600 K": [804, 606, 408, 213], "900 K": [848, 649, 451, 255]}}, "conductivity_over_relaxation_time_1e18_per_ohm_m_s": {"300 K": [0.013, 0.13, 1.3, 11], "600 K": [0.0091, 0.091, 0.9, 7.9], "900 K": [0.0065, 0.065, 0.65, 5.9]}, "conductivity_over_relaxation_time_by_axis_1e18_per_ohm_m_s": {"best conducting": {"300 K": [0.021, 0.2, 2.0, 17], "600 K": [0.014, 0.14, 1.3, 12], "900 K": [0.0094, 0.094, 0.93, 8.4]}, "second": {"300 K": [0.014, 0.14, 1.3, 10], "600 K": [0.0091, 0.091, 0.89, 7.6], "900 K": [0.0064, 0.064, 0.63, 5.8]}, "third": {"300 K": [0.0041, 0.042, 0.43, 5.3], "600 K": [0.0045, 0.045, 0.45, 4.5], "900 K": [0.0038, 0.038, 0.38, 3.6]}}, "fermi_level_below_the_valence_band_top_eV": {"300 K": [-0.13, -0.07, 0.0, 0.09], "600 K": [-0.33, -0.21, -0.09, 0.05], "900 K": [-0.56, -0.38, -0.2, -0.02]}, "conductivity_mass_in_electron_masses": {"300 K": [2.2, 2.2, 2.2, 2.6], "600 K": [3.1, 3.1, 3.1, 3.6], "900 K": [4.3, 4.3, 4.3, 4.7]}, "seebeck_mass_in_electron_masses": {"300 K": [3.5, 3.5, 3.6, 4.1], "600 K": [4.0, 4.0, 4.0, 4.1], "900 K": [4.2, 4.2, 4.2, 4.2]}, "highest_power_factor_over_relaxation_time_1e10_W_per_m_K2_s": {"300 K": 14, "600 K": 26, "900 K": 32}, "doping_at_that_power_factor_per_cm3": {"300 K": 6e+20, "600 K": 1e+21, "900 K": 1e+21}, "seebeck_coefficient_at_that_power_factor_microvolt_per_K": {"300 K": 141, "600 K": 183, "900 K": 232}, "gap_of_these_bands_eV": 4.21}, "structure": {"cell": {"a": 7.303, "b": 11.363, "c": 5.197, "beta": 131.76}, "sites": [["Nd", "4e", 0, 0.1284, 0.25], ["Nb", "4e", 0, 0.608, 0.25], ["O", "8f", 0.1527, 0.2928, 0.6598], ["O", "8f", 0.2421, 0.4665, 0.1852]], "relaxed_in": "r²SCAN", "starting_structure": "a measured one from the Crystallography Open Database"}, "ground_state": {"method": "r²SCAN", "program": "our DFT code", "energy_above_hull_meV_per_atom": 0, "magnetic_order_without_4f_moments": "none"}, "notes_on_the_results": {"notes": ["The bands have a gap of 4.21 eV, against a gap of 4.22 eV without spin–orbit coupling. The 4f electrons of Nd are held in the core. That leaves out their moments, which would scatter the carriers, and their levels, which may lie in the gap and trap them.", "Within 0.3 eV of their top, the valence bands have maxima at Γ (one valley), at a point near k = (0.26, 1, −0.32) (2 valleys, 0.06 eV lower), at a point near k = (0.07, 0.69, −0.12) (2 valleys, 0.18 eV lower) and at a point near k = (0.13, 0.99, 0.08) (2 valleys, 0.27 eV lower). Here k is in the reciprocal axes of the conventional cell. Valleys with a barrier of under 15 meV between them count as one.", "The highest power factor is sought among the dopings of 10¹⁷ to 10²¹ per cm³ that give the coefficient the carriers' own sign, and leave the Fermi level within 0.5 eV of the gap. At 600 and 900 K it is still rising at one of those limits."]}, "run_times": {"this_property": ["VASP, r²SCAN single point, 2 runs (12 atoms): 54 s (32 k-points, light settings) and 3.7 min (128 k-points) on 4 vCPUs (Intel Xeon).", "VASP, r²SCAN single point with band energies (12 atoms, 60 k-points, bands at 155 k-points): 5.0 min on 16 vCPUs (AMD EPYC).", "VASP, r²SCAN+SOC single point with band energies, 3 runs (12 atoms, 60 k-points): from 13 min (bands at 31 k-points) to 46 min (bands at 225 k-points) on 16 vCPUs (AMD EPYC), summing to 91 min.", "BoltzTraP2, band interpolation and Boltzmann transport (12 atoms, 11 bands, 295 irreducible k-points): 7 s on 4 vCPUs (Intel Xeon).", "BoltzTraP2, band interpolation and search for valleys (12 atoms, 11 bands, 295 irreducible k-points): 4 s on 4 vCPUs (Intel Xeon).", "Together these used 26 vCPU-hours."]}}